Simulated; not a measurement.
{"formula": "AgNpCl6", "space_group": "R-3", "property": "effective masses", "method": {"name": "r²SCAN+rVV10 without spin–orbit coupling or phonons, as the bare bands' conductivity masses, averaged over each edge's carriers at 300 K", "program": "The DFT code and BoltzTraP2 26.3.1", "known_error": "We have no test on magnets or on bands as narrow as its electrons', whose masses depend strongly on the functional, and whose real carriers often hop as small polarons."}, "notes": ["A carrier's mass is the harmonic mean over directions.", "The distance to the next band is the least at one k-point, among the states within 0.1 eV of the edge.", "A density-of-states mass is that of one band with both spins which would hold as many carriers.", "The moments are held in their order, which a real crystal may have lost at 300 K. Another order, even of nearly the same energy, can halve or double a heavy mass.", "In reality an actinide's 5f bands are much changed by spin–orbit coupling and by correlation, which are left out, so the figures for any edge that is made of them are only a rough guide.", "Coordinates of k are in the reciprocal axes of the conventional cell.", "The remaining notes are on the crystal's structure and ground state.", "A partly filled 5f shell has several states in r²SCAN, and a calculation can end in one that is up to 0.1 eV per atom above the lowest, with another gap and another ranking of the magnetic orders.", "The ground state's moments on neptunium are the spins alone, without the orbital moments that spin–orbit coupling brings. The real moments on neptunium, and their order, may be quite different, or they may vanish.", "r²SCAN puts the filled 5f levels of neptunium too high and the empty ones too low, so the real gap may be much wider than r²SCAN's, as it was by 1.5 to 2 eV in our tests of three dioxides.", "With spin–orbit coupling a gap in r²SCAN+rVV10 is usually too narrow, so it needn't be nearer the real one than the gap without.", "r²SCAN+rVV10 can choose the wrong magnetic order, or give one to a crystal that really has none."], "caution": "Some of these results are doubtful; see the notes after them.", "structure": {"cell": {"a": 6.361, "c": 17.981}, "sites": [["Ag", "3a", 0, 0, 0], ["Np", "3b", 0, 0, 0.5], ["Cl", "18f", -0.0104, 0.3172, 0.5823]], "relaxed_in": "r²SCAN+rVV10", "starting_structure": "a calculated one from the Open Quantum Materials Database"}, "values": {"electron_mass_mₑ": 5.8, "electron_masses_by_direction_mₑ": {"in the ab plane": 4.9, "along c": 9.2}, "electron_density_of_states_mass_mₑ": 11, "effective_density_of_conduction_states_at_300_K_per_cm3": 9.4e+20, "conduction_bottom_at": "near k = (0.34, 0.08, 0.74)", "distance_to_the_next_conduction_band_of_its_spin_eV": 0.01, "distance_to_the_conduction_bottom_of_the_other_spin_eV": 0.87, "hole_mass_mₑ": 2.7, "hole_masses_by_direction_mₑ": {"in the ab plane": 2.5, "along c": 3.3}, "hole_density_of_states_mass_mₑ": 4.0, "effective_density_of_valence_states_at_300_K_per_cm3": 2e+20, "valence_top_at": "zone-boundary point k = (0.5, 0, 0.5)", "distance_to_the_next_valence_band_of_its_spin_eV": 0.35, "distance_to_the_valence_top_of_the_other_spin_eV": 0.38}, "ground_state": {"method": "r²SCAN+rVV10", "program": "dft", "energy_above_hull_meV_per_atom": 7, "magnetic_order": "ferromagnetic", "kind_of_order_is_decided_in_this_method": false}, "notes_on_the_results": {"notes": ["Spin–orbit coupling, which is left out, takes much of r²SCAN+rVV10's gap, so the real masses may be far from these, and even several times lighter.", "HSE06 puts the conduction bottom at zone-boundary point k = (0.5, 0, 0.5), so the electrons' masses may differ from these.", "The gap of these bands, 0.56 eV, is well under HSE06's, 1.66, so their edges may be other states than the real ones, or have other shapes.", "The remaining notes are on the crystal's structure and ground state.", "The magnetic order is undecided, since the lowest states are too close to rank with confidence.", "The gap depends on the order: in r²SCAN+rVV10 and on the same k-points, another state, with opposed spins and no net moment, has a gap that is 0.10 eV wider."]}, "run_times": {"this_property": ["r²SCAN+rVV10 single point with band energies, 6 runs (8 atoms, 6×6×6 k-mesh, spin-polarised): from 18 s (bands at 56 k-points) to 71 s (bands at 320 k-points) on 16 vCPUs (Intel Xeon), summing to 4.0 min.", "BoltzTraP2, band interpolation and Boltzmann transport (8 atoms, 7 bands, 536 irreducible k-points): 10 s on 4 vCPUs (AMD EPYC).", "Together these used 64 vCPU-minutes."]}}